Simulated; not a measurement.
{"formula": "Mg2Sn", "space_group": "Fm-3m", "property": "point defect", "of": {"defect": "Sn vacancy"}, "method": {"name": "r²SCAN supercell at one k-point, searched from several starting structures in PBEsol, corrected for its size, and set against HSE06's band edges", "program": "VASP 6.6.1, with our DFT code for the band edges and the permittivity, and pydefect 0.10.1 for the correction", "known_error": "Seven anion vacancies' levels were 0.6 eV from measured ones on average; formation energies were 0.5 eV off for Schottky and Frenkel pairs, nearly all in halides, and a like calculation of neutral oxygen vacancies was 0.8 eV off."}, "notes": ["Charges from +4 to +2 were calculated, in a supercell of 48 atoms whose images lie 11.7 Å apart. There, at one mean-value k-point, away from Γ, VASP relaxed six defect structures with PBEsol, and then, with r²SCAN, the best at each charge that the defect held. A relaxation stops, often at its first step in the second functional, once it is predicted to gain under 4 meV more in the first or 8 meV in the second, and that gain is counted. One that runs out of steps may have up to 50 meV left. The size correction (after Kumagai and Oba) uses a static permittivity of 22.", "Aligned by the mean electrostatic potential, HSE06's valence-band top lies 0.12 eV below r²SCAN's, and its conduction-band bottom 0.10 eV below r²SCAN's, whose gap is 0.17 eV with the supercell's settings. Unless it is said below, a deep level stays put while those edges move, so its depth changes by that edge's shift.", "The values leave out spin–orbit coupling.", "The remaining notes are on the crystal's structure and ground state.", "With spin–orbit coupling a gap in r²SCAN is usually too narrow, so it needn't be nearer the real one than the gap without."], "caution": "Some of these results are doubtful; see the notes after them.", "values": {"host_band_gap_eV": 0.2, "stable_charges": [2, 1, 0], "further_charges_may_be_stable": true, "transition_levels": [{"charges": "+2/+1", "above_valence_band_eV": 0.17, "below_conduction_band_eV": 0.03, "kind": "shallow donor"}, {"charges": "+1/0", "above_valence_band_eV": 0.19, "below_conduction_band_eV": 0.01, "kind": "shallow donor"}], "formation_energy_with_fermi_level_at_valence_band_top_eV": {"+2": 2.07, "+1": 2.24, "0": 2.44}, "formation_energy_with_fermi_level_in_mid_gap_eV": 2.27, "growth_for_these_energies": {"favours_the_defect": "most", "chemical_potentials_from_elements_at_0_K_eV": {"Sn": -0.78}, "in_equilibrium_with": ["elemental Mg"]}, "opposite_growth": {"chemical_potentials_from_elements_at_0_K_eV": {"Sn": 0.0}, "in_equilibrium_with": ["elemental Sn"], "adds_to_formation_energy_eV": 0.78}}, "structure": {"cell": {"a": 6.76}, "sites": [["Mg", "8c", 0.25, 0.25, 0.25], ["Sn", "4a", 0, 0, 0]], "relaxed_in": "r²SCAN", "starting_structure": "a measured one from the Crystallography Open Database"}, "ground_state": {"method": "r²SCAN", "program": "our DFT code", "energy_above_hull_meV_per_atom": 0, "magnetic_order": "none"}, "notes_on_the_results": {"notes": ["The level (+2/+1) is shallow: no supercell had that charge, and a hydrogen-like model with a calculated band mass of 0.24 free-electron masses binds it by roughly 0.027 eV. The level (+1/0) is shallow: no supercell had that charge, and a hydrogen-like model with a calculated band mass of 0.24 free-electron masses binds it by under 0.01 eV.", "At a charge of +2, its 8 nearest Mg (at first 2.93 Å away) move by under 0.05 Å on average.", "No run was made at a charge of +1 and 0, so a deeper state there isn't ruled out. No run was made at a negative charge, since the search stops where PBEsol shows no level of the defect's own for more electrons, so such a state isn't ruled out.", "The remaining notes are on the crystal's structure and ground state.", "In r²SCAN, a gap as narrow as this crystal's is often half the real one, or less."]}, "run_times": {"this_property": ["Our DFT code, r²SCAN single point (3 atoms, 5×5×5 k-mesh): 3 s on 4 vCPUs (Intel Xeon 6975P-C).", "Our DFT code, HSE06 single point with band energies (3 atoms, 6×6×6 k-mesh, bands at 2 k-points): 15 s on 16 vCPUs (Intel Xeon).", "Our DFT code, r²SCAN single point with band energies (3 atoms, 6×6×6 k-mesh, bands at 4 k-points): 3 s on 4 vCPUs (AMD EPYC).", "Our DFT code, r²SCAN DFPT Γ-point phonons, permittivity and Born charges with their ground state (3 atoms, 6×6×6 k-mesh, 9×9×9 k-mesh for the density and further k-points of its own for the field's response): 38 s on 4 vCPUs (AMD EPYC).", "pydefect, finite-size charge corrections, 7 runs: 2 s each on 4 vCPUs (AMD EPYC), summing to 14 s.", "Its runs, timed or not, include those on the perfect crystal, and any on an element, but not those behind its hull of competing phases."]}}